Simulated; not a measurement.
{"material": "A free film of polar orthorhombic (Pmn2₁) HfO2 with (101) faces, 6 layers of cations thick, at its crystal's own lattice, with 1 × (OH⁻ added on the polarisation's positive face and H⁺ added on its negative one) in the cell", "series": ["A free film of polar orthorhombic (Pmn2₁) HfO2 with (101) faces, 6 layers of cations thick, at its crystal's own lattice. What changes is what cancels the polarisation's bound charge."], "method": "Plane-wave PAW DFT in VASP 6.6.1, with static nuclei and a 600 eV cutoff, on a neutral periodic film of Hf12O25H2 with 14 Å of vacuum and a dipole correction. It was cut from the crystal's r²SCAN+rVV10 structure (indexed on a cell of 3.406, 5.131 and 3.787 Å at 90.0°, 90.0° and 90.0°), with a face of 5.093 × 5.131 Å at 90.0°. Energies are on a 2×2 k-mesh that is shifted off Γ. Levels are on a 2×2 one with Γ, which can miss a band's edge, and so are HSE06's energies, as differences from r²SCAN+rVV10's. One-shot HSE06 is HSE06's energy and levels on r²SCAN+rVV10's orbitals, without self-consistency. There is no vibrational energy, substrate or electrode. The learned potential PET-MAD, with an electrostatic term of ours, relaxed 792 arrangements of a face on 1 cut of the crystal, with the inside held, and then 48 whole films. With its steps, r²SCAN+rVV10 relaxed 7 structures, and this is the lowest that keeps the phase. The others ended +0.01, -0.04, -0.16, -0.16, -0.17 and -0.28 eV from it. No larger cell was searched, and no other phase unless the film fell into it. Every atom was free, with no symmetry. The other functionals' values are single points on that structure and on its crystal's. By our own marks, a film keeps its phase if at most a twentieth of its middle layers' bonds break, as few are new, and as vectors they lie within 0.35 Å of the crystal's on average. A bond that moves by over 1.2 Å counts as broken.", "known_errors": ["We have no measured energy for this sort of ending.", "The crystals' ionisation energies in HSE06, one-shot or self-consistent, against 9 from photoemission on oxides and GaN: 7% off on average (our mark is 10%), and 3 are too large in size; the changes between them are 71% off (mark 50%), and 24 of 27 go the right way. This missed our marks.", "A search with twice the effort, from another seed, found a lower form, by over 0.02 J/m², in 3 of 34 films with an ending or moved ions that keep their phase. The largest gain was 0.09 J/m², or 8% of their mean surface energy.", "The records give the forms so found, but a film with no such start may have missed as much.", "With hydrogen on the faces, the levels depend on which of several nearly tied arrangements is lowest. In 33 of our first 94 watered films with several forms, those within 0.1 eV of each other differed by over 0.5 eV in the vacuum's step, and by up to 1.9 eV, or 30% of an ionisation energy.", "In PBEsol, Quantum ESPRESSO's energies for each area differ from VASP's by 1.1% on average, in 82 of our bare films.", "On average over the 348 of our bare HfO2 films that had both, one-shot HSE06 differs from self-consistent HSE06 by 0.3% in the energy for each area, +0.05 eV (+0.6%) in the ionisation energy and +0.13 eV (+2.5%) in the gap.", "Another code, our DFT code, with its own PAW files, puts the polar, antipolar and tetragonal crystals' r²SCAN+rVV10 energies over the monoclinic's within 2.1 meV per cation of VASP's, and within 3.5%."], "doubts": ["Some of these results are doubtful; see the notes after them."], "thickness_at_the_crystal's_density_nm": 1.52, "r²SCAN+rVV10_phase": "Of the 42 bonds that its middle has as cut, it has broken 0, and it has made 0 new. As vectors they lie 0.10 Å from the crystal's. The coordination there is 6.8. So it keeps its phase. It is only metastable, as another film that was found lies 0.28 eV a cell (23 meV per cation) lower in r²SCAN+rVV10, at the same lattice. Of the 42 bonds that that one's middle has as cut, it has broken 3, and it has made 3 new. As vectors they lie 0.47 Å from the crystal's. The coordination there is 6.7. So it has left its phase, as it was cut. Of the compound's crystals that we calculated, each turned and strained to fit, the nearest to its middle is polar orthorhombic (Pca2₁), with the atoms a root-mean-square 0.08 Å off, and the next is rhombohedral (R3), at 0.29 Å.", "energies": {"about": "The film's energy over that of its crystal and the gases, for the area of its two faces, so it's their mean. The cell takes up 1 H2O, as free molecules at 0 K.", "excess_energy_J_per_m2": {"r²SCAN+rVV10": 1.629, "r²SCAN": 1.43, "PBEsol": 1.322, "LDA": 1.426, "one-shot HSE06": 1.349, "HSE06": 1.345, "spread_as_percent_of_the_main_value": 19}, "the_compound's_usual_phase": "monoclinic (P2₁/c)", "the_film's_energy_over_that_phase's_crystal_and_the_gases_meV_per_cation": {"r²SCAN+rVV10": 552.9, "r²SCAN": 513.8, "PBEsol": 474.5, "LDA": 488.7, "one-shot HSE06": 502.9, "HSE06": 501.2}, "its_own_crystal's_part_of_that_meV_per_cation": {"r²SCAN+rVV10": 109.9, "r²SCAN": 125.0, "PBEsol": 115.1, "LDA": 101.0, "one-shot HSE06": 136.2, "HSE06": 135.6}, "energy_of_the_change_from_the_bare_film_eV": {"for": "each pair of charges", "r²SCAN+rVV10": 0.019, "r²SCAN": 0.411, "PBEsol": 0.149, "LDA": -0.593, "one-shot HSE06": 0.791, "HSE06": 0.787, "methods_agree_on_the_sign": "no"}}, "r²SCAN+rVV10_stress": {"about": "The film's stress beyond its crystal's, as the mean of its two faces. It's positive where a face would shrink, and x is along the cell's first axis.", "excess_stress_N_per_m": {"xx": -2.71, "yy": 4.59, "xy": 1.85}}, "r²SCAN+rVV10_polarisation": {"the_crystal's_bound_charge_by_formal_charges": "0.66 e on each face of the cell (41 μC/cm²), positive on the top", "opposite_charge_of_the_moved_ions_e": 1, "cations'_mean_shift_against_the_anions_along_x_y_and_the_normal_A": {"in_the_crystal": [0.233, 0.0, 0.21], "in_the_film's_middle": [0.257, -0.001, 0.293]}, "about_that_shift": "The film's is the crystal's, plus the mean change in each middle cation's offset from the centre of the 8 anions that are its nearest in the unstrained crystal.", "that_shift_in_the_middle_along_the_crystal's_as_percent_of_it": 123}, "levels_eV": {"the_top's_vacuum_over_the_bottom's": {"r²SCAN+rVV10": 0.77, "r²SCAN": 0.77, "PBEsol": 0.73, "LDA": 0.72, "HSE06": 0.88}, "about_the_edges": "Against the vacuum beside each face. The film's own edges are its last filled and first empty levels, wherever in the film they lie. The crystal's edges are those of the bulk, placed by the mean potential at the middle layers' cations, so they leave out surface states and confinement. The levels' k-mesh misses the crystal's lowest empty level, so its electron affinity and gap aren't given.", "the_film's_own_edges": {"r²SCAN+rVV10": {"top": {"ionisation_energy": 7.03, "electron_affinity": 3.48}, "bottom": {"ionisation_energy": 6.24, "electron_affinity": 2.69}, "gap": 3.55}, "one-shot HSE06": {"top": {"ionisation_energy": 7.81, "electron_affinity": 3.11}, "bottom": {"ionisation_energy": 7.01, "electron_affinity": 2.32}, "gap": 4.7}, "HSE06": {"top": {"ionisation_energy": 7.76, "electron_affinity": 3.26}, "bottom": {"ionisation_energy": 6.88, "electron_affinity": 2.39}, "gap": 4.5}}, "the_crystal's_edges": {"r²SCAN+rVV10": {"top": {"ionisation_energy": 7.4}, "bottom": {"ionisation_energy": 6.6}}, "one-shot HSE06": {"top": {"ionisation_energy": 8.16}, "bottom": {"ionisation_energy": 7.36}}, "HSE06": {"top": {"ionisation_energy": 8.16}, "bottom": {"ionisation_energy": 7.29}}}}, "r²SCAN+rVV10_structure": {"about": "Coordinations are Hoppe's effective ones, with their weighted bond lengths. An anion's charge is Bader's, with its hydrogens'. A face's anions are those down to 1.2 Å under its outer layer of cations.", "space_group_within_0.05_A": "P1", "its_cut_leaves_two_like_faces": false, "the_crystal": {"coordination": 6.7, "bond_A": 2.128, "bader_charge_e": 2.66, "anions": ["4 O on 3 cations at 2.09 Å, -1.31 e", "4 O on 4 cations at 2.19 Å, -1.34 e"]}, "layers_of_cations_from_the_top": {"coordination": [5.5, 6.7, 6.7, 6.8, 6.8, 5.8], "bond_A": [2.077, 2.132, 2.131, 2.132, 2.133, 2.097], "bader_charge_e": [2.62, 2.66, 2.66, 2.65, 2.65, 2.61]}, "spacings_between_them_A": [2.438, 2.519, 2.531, 2.543, 2.504], "their_changes_from_the_crystal's_percent": [-3.7, -0.5, 0.0, 0.4, -1.1], "each_face's_anions_and_any_foreign_ones_inside": {"top": ["2 O on 2 cations at 1.99 Å, -1.28 e", "1 O on 4 cations at 2.20 Å, -1.37 e", "1 OH on 2 cations at 2.22 Å, -0.70 e"], "bottom": ["1 O on 2 cations at 2.00 Å, -1.24 e", "2 O on 3 cations at 2.16 Å, -1.36 e", "1 OH on 2 cations at 2.17 Å, -0.68 e"]}, "cell_A": [[5.093, 0.0, 0.0], [0.0, 5.131, 0.0], [0.0, 0.0, 29.7]], "fractional_positions": {"H": "0.0619 0.2930 0.7635; 0.3478 0.3878 0.2365", "O": "0.9302 0.4342 0.7607; 0.2837 0.0788 0.7411; 0.7549 0.8851 0.7297; 0.3947 0.5325 0.6847; 0.8942 0.4510 0.6758; 0.0424 0.9125 0.6558; 0.5351 0.0846 0.6555; 0.4077 0.5519 0.5946; 0.9104 0.4479 0.5915; 0.7910 0.9253 0.5771; 0.2914 0.0746 0.5760; 0.3424 0.4525 0.5080; 0.8423 0.5525 0.5074; 0.7411 0.0721 0.4926; 0.2401 0.9307 0.4918; 0.7810 0.4510 0.4230; 0.2811 0.5514 0.4224; 0.6761 0.9310 0.4067; 0.1738 0.0727 0.4062; 0.7116 0.5409 0.3416; 0.2124 0.4608 0.3392; 0.6011 0.0670 0.3177; 0.0971 0.9281 0.3151; 0.6862 0.5163 0.2574; 0.1977 0.4590 0.2521", "Hf": "0.1060 0.7502 0.7196; 0.6307 0.2372 0.7188; 0.6855 0.7311 0.6378; 0.1858 0.2687 0.6365; 0.1197 0.7399 0.5523; 0.6214 0.2608 0.5523; 0.0606 0.2686 0.4672; 0.5616 0.7351 0.4670; 0.4993 0.2613 0.3819; 0.0017 0.7423 0.3810; 0.4417 0.7072 0.2978; 0.9217 0.2981 0.2965"}}, "notes_on_the_results": {"doubts": ["By formal charges, the crystal's polarisation and any moved ions leave over 11 μC/cm² on each face. So its energy and stress include those of the field and the changed polarisation throughout it, and aren't its faces' own.", "No barrier towards the lower film was calculated, so this one may only rest on a shoulder on the way there.", "The bare film leaves this phase, so the energy of the change from it includes that, and is only rough. "]}, "run_times": ["a search of the faces with the learned potential PET-MAD, 5 runs (36 to 39 atoms): 214 to 720 s each on 16 vCPUs (AMD EPYC, Intel Xeon).", "relaxations with the learned potential PET-MAD (39 atoms): 37 s on 8 vCPUs (AMD EPYC).", "a film's PBEsol single point in Quantum ESPRESSO (36 atoms): 376 s on 16 vCPUs (AMD EPYC).", "a crystal's PBEsol single point in Quantum ESPRESSO (12 atoms): 62 s on 8 vCPUs (Intel Xeon)."]}